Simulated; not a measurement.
{"material": "Au(111) on Sc₂O₃(110) (bixbyite structure)", "family": "metal films on oxides and halides", "design": {"metal": "Au(111)", "substrate": "Sc2O3(110)"}, "interface": "Au(111) on Sc₂O₃(110) (bixbyite structure)", "metal_structure": "fcc", "model": "A clean film on a clean face, at 0 K. It is strained to a common cell with at least six of its atoms to a layer, and never to a smaller one or a multiple of that, even where the two lattices match, so it usually meets the face at many different sites. The work of adhesion is the work to part them, or twice the metal's surface energy if that is less. The contact angle follows from it by the Young–Dupré equation.", "method": "r²SCAN+rVV10 with PAW at 450 eV, in the DFT code. The learned potential PET-MAD searched for the face's reconstruction and the film's placing, and DFT relaxed the lowest that it found, with the ceramic's lower half held and the film's outer layers rigid. There is no dipole correction. Each material's crystal and surface energy, and an insulator's band edges, were calculated once beforehand, and aren't among this design's timed runs.", "check_against_measurements": {"summary": "The work of adhesion was compared with published wetting, mostly read at second hand (Harding 1970, Ogino 1973, Li 1992, Gladkikh 2015, and others). Nearly all is of liquid drops, whose works were divided by 0.78, the median ratio of the liquids' measured tensions to the calculated surface energies. On 46 pairs, changes were 0.73 J/m² off, against 0.84 for predicting none, but changes of substrate alone were no better than predicting none, and Fe, Co and Ni on silica came out about 1 J/m² too low. So the least change is supported only for a change of metal. A single contact angle, fitted to all pairs, does better, at 0.60. Pairs that reacted in the laboratory were left out, though some are allowed here, such as Ti on MgO. The angle was not scored, and the height and the barrier are unchecked. Three pairs that were found later, on Y₂O₃ and BaTiO₃, were missed by 0.4 to 0.6 J/m², and leave those figures nearly as they are. Only 16 of the listed crystals were compared, so the rest are unchecked, as are films of Sb, Bi and compounds.", "properties": {"work of adhesion": {"bar": "missed, with an error in a change of 0.73 J/m² where at most 0.45 was allowed, and 73% of signs right where 80% were needed", "least_change_taken_as_resolved": "0.8 J/m²"}}, "failed": {"a work of adhesion's change between two substrates": "an error in a change of 0.68 J/m², against a bar of 0.45 and 0.60 for predicting no change"}}, "work_of_adhesion_J_per_m2": 0.91, "work_to_part_J_per_m2": 0.91, "work_to_part_before_sides_relax_J_per_m2": 1.03, "work_to_part_by_PET_MAD_J_per_m2": 0.46, "contact_angle_degrees": 105, "metal_surface_energy_J_per_m2": 1.22, "ceramic_surface_energy_mean_of_both_faces_J_per_m2": 1.65, "first_layer_above_highest_ceramic_atom_angstrom": 2.24, "first_layer_to_nearest_ceramic_atom": {"Au–Sc": {"least_angstrom": 2.84, "mean_angstrom": 3.19}, "Au–O": {"least_angstrom": 2.25, "mean_angstrom": 2.91}}, "in_the_top_angstrom_of_a_cell_of_the_bare_face": "6 O and 4 Sc", "area_angstrom2": 136.2, "film_principal_strains": [0.0637, -0.023], "angle_as_laid_between_film_shortest_in_plane_bond_and_face_shortest_repeat_degrees": 0.0, "k_mesh": [3, 2, 1], "electron_barrier_with_HSE06_edges_eV": 3.22, "ceramic_HSE06_gap_on_its_mesh_eV": 5.7, "barrier_range_over_the_middle_atoms_eV": 0.27, "barrier_definition": "The bulk's HSE06 conduction edge, lined up on the electrostatic potential at the slab's middle atoms, less the slab's r²SCAN+rVV10 Fermi level. The range is the span of those atoms' line-ups. That span is between single sites of a thin, relaxed slab, and isn't the mean's error. In 173 test designs the innermost atoms alone moved the mean by at most about 0.25 eV.", "bulk_HSE06_and_r2SCAN_edges_seconds_on_16_CPUs": 738, "structure_relaxed_by_PET_MAD": {"cell_angstrom": [[8.498, 0.0, 0.0], [2.833, 16.025, 0.0], [0.0, 0.0, 33.047]], "elements": ["Sc", "Sc", "O", "O", "O", "O", "O", "O", "Sc", "Sc", "Sc", "Sc", "O", "O", "O", "O", "O", "O", "Sc", "Sc", "O", "O", "Sc", "Sc", "O", "O", "O", "O", "Sc", "Sc", "Sc", "Sc", "O", "O", "O", "O", "Sc", "Sc", "O", "O", "Sc", "Sc", "O", "O", "O", "O", "O", "O", "Sc", "Sc", "Sc", "Sc", "O", "O", "O", "O", "O", "O", "Sc", "Sc", "O", "O", "Sc", "Sc", "O", "O", "O", "O", "Sc", "Sc", "Sc", "Sc", "O", "O", "O", "O", "Sc", "Sc", "O", "O", "Sc", "Sc", "O", "O", "O", "O", "O", "O", "Sc", "Sc", "Sc", "Sc", "O", "O", "O", "O", "O", "O", "Sc", "Sc", "O", "O", "Sc", "Sc", "O", "O", "O", "O", "Sc", "Sc", "Sc", "Sc", "O", "O", "O", "O", "Sc", "Sc", "O", "O", "Sc", "Sc", "O", "O", "O", "O", "O", "O", "Sc", "Sc", "Sc", "Sc", "O", "O", "O", "O", "O", "O", "Sc", "Sc", "O", "O", "Sc", "Sc", "O", "O", "O", "O", "Sc", "Sc", "Sc", "Sc", "O", "O", "O", "O", "Sc", "Sc", "O", "O", "Au", "Au", "Au", "Au", "Au", "Au", "Au", "Au", "Au", "Au", "Au", "Au", "Au", "Au", "Au", "Au", "Au", "Au", "Au", "Au", "Au", "Au", "Au", "Au", "Au", "Au", "Au", "Au", "Au", "Au", "Au", "Au", "Au", "Au", "Au", "Au", "Au", "Au", "Au", "Au", "Au", "Au", "Au", "Au", "Au", "Au", "Au", "Au", "Au", "Au", "Au", "Au", "Au", "Au", "Au", "Au", "Au", "Au", "Au", "Au", "Au", "Au", "Au", "Au", "Au", "Au", "Au", "Au", "Au", "Au", "Au", "Au"], "positions_angstrom": [[1.056, 5.086, 5.617], [6.721, 13.098, 5.617], [5.356, 1.201, 5.5], [2.523, 9.213, 5.5], [4.778, 6.732, 5.508], [10.444, 14.744, 5.508], [8.932, 7.026, 5.58], [6.099, 15.039, 5.58], [4.031, 2.662, 5.794], [9.697, 10.674, 5.794], [6.845, 6.725, 5.796], [4.013, 14.737, 5.796], [0.856, 0.672, 5.874], [6.522, 8.684, 5.874], [7.66, 4.728, 5.83], [4.827, 12.741, 5.83], [2.112, 3.327, 5.669], [7.778, 11.339, 5.669], [7.277, 0.722, 5.96], [4.444, 8.734, 5.96], [4.845, 3.979, 7.0], [10.511, 11.991, 7.0], [1.596, 7.855, 7.01], [7.261, 15.867, 7.01], [2.138, 5.746, 7.156], [7.804, 13.758, 7.156], [7.808, 2.316, 7.304], [4.976, 10.328, 7.304], [4.238, 5.977, 7.326], [9.903, 13.99, 7.326], [1.361, 2.012, 7.245], [7.027, 10.024, 7.245], [3.474, 1.665, 7.42], [9.14, 9.677, 7.42], [6.303, 6.198, 7.683], [3.47, 14.211, 7.683], [6.873, 4.112, 7.621], [4.04, 12.124, 7.621], [3.655, 7.965, 7.674], [9.321, 15.977, 7.674], [4.021, 3.147, 8.888], [9.687, 11.16, 8.888], [0.818, 0.73, 8.933], [6.483, 8.743, 8.933], [9.319, 7.304, 8.915], [6.487, 15.316, 8.915], [1.894, 3.238, 8.996], [7.559, 11.25, 8.996], [1.614, 5.288, 9.134], [7.28, 13.3, 9.134], [7.296, 1.279, 9.107], [4.464, 9.291, 9.107], [8.089, 4.862, 9.195], [5.256, 12.874, 9.195], [3.776, 5.174, 9.267], [9.442, 13.186, 9.267], [6.062, 3.002, 9.269], [3.229, 11.015, 9.269], [7.292, 6.878, 9.362], [4.459, 14.89, 9.362], [6.336, 0.096, 10.507], [3.503, 8.108, 10.507], [1.61, 1.864, 10.559], [7.275, 9.876, 10.559], [3.761, 2.042, 10.587], [9.427, 10.054, 10.587], [6.078, 5.863, 10.77], [3.245, 13.876, 10.77], [7.081, 16.023, 10.808], [9.914, 8.01, 10.808], [7.076, 4.009, 10.836], [4.243, 12.021, 10.836], [8.086, 2.149, 10.91], [5.254, 10.161, 10.91], [1.897, 5.97, 11.083], [7.562, 13.982, 11.083], [4.046, 6.153, 11.085], [9.712, 14.165, 11.085], [7.829, 7.912, 11.157], [4.996, 15.924, 11.157], [6.876, 1.149, 12.326], [4.045, 9.16, 12.328], [8.084, 4.99, 12.415], [5.256, 13.001, 12.413], [1.894, 2.816, 12.411], [7.563, 10.824, 12.413], [6.068, 3.139, 12.476], [3.241, 11.149, 12.48], [6.88, 6.721, 12.579], [4.048, 14.73, 12.576], [4.036, 2.72, 12.593], [9.706, 10.731, 12.594], [3.754, 4.776, 12.667], [9.424, 12.788, 12.664], [4.844, 0.721, 12.727], [2.013, 8.731, 12.727], [4.844, 7.282, 12.732], [10.511, 15.297, 12.733], [1.609, 4.871, 12.855], [7.279, 12.879, 12.854], [4.869, 16.012, 13.984], [7.706, 7.998, 13.996], [7.274, 3.855, 14.068], [4.455, 11.863, 14.067], [7.812, 1.785, 14.056], [4.988, 9.785, 14.06], [2.16, 6.336, 14.273], [7.833, 14.346, 14.272], [1.405, 2.005, 14.288], [7.081, 10.016, 14.294], [4.239, 6.007, 14.304], [9.911, 14.017, 14.307], [6.325, 5.672, 14.366], [3.496, 13.677, 14.364], [3.497, 2.235, 14.58], [9.175, 10.249, 14.578], [4.036, 0.142, 14.536], [9.708, 8.161, 14.541], [0.814, 4.016, 14.657], [6.489, 12.022, 14.652], [6.854, 7.114, 15.814], [4.02, 15.132, 15.804], [3.646, 4.729, 15.945], [9.333, 12.739, 15.946], [6.43, 3.269, 15.892], [3.649, 11.27, 15.899], [4.734, 7.239, 15.914], [10.401, 15.252, 15.918], [7.256, 1.263, 16.067], [4.438, 9.273, 16.077], [1.633, 5.294, 16.159], [7.315, 13.308, 16.159], [5.199, 0.872, 16.187], [2.386, 8.885, 16.187], [0.925, 1.189, 16.156], [6.585, 9.2, 16.171], [8.914, 7.015, 16.258], [6.078, 15.022, 16.238], [4.377, 2.837, 16.426], [10.075, 10.86, 16.431], [9.194, 4.066, 17.469], [6.372, 12.065, 17.47], [4.495, 5.817, 17.498], [10.17, 13.827, 17.513], [6.566, 5.973, 17.446], [3.758, 13.999, 17.44], [3.159, 1.764, 17.754], [8.843, 9.802, 17.71], [7.066, 4.0, 17.696], [4.256, 12.04, 17.69], [7.034, 15.998, 17.687], [9.87, 8.011, 17.695], [2.59, 6.416, 17.844], [8.23, 14.4, 17.802], [7.597, 1.941, 17.955], [4.773, 9.925, 18.018], [1.141, 2.197, 17.879], [6.84, 10.206, 17.888], [5.014, 3.919, 18.125], [2.242, 11.94, 18.115], [15.945, 4.038, 20.628], [10.234, 4.0, 20.495], [8.777, 6.659, 20.454], [13.091, 3.995, 20.393], [11.62, 6.702, 20.4], [10.17, 9.28, 20.5], [17.17, 11.952, 20.56], [14.472, 6.704, 20.442], [13.009, 9.391, 20.345], [11.495, 12.06, 20.492], [10.21, 14.728, 20.518], [15.857, 9.269, 20.561], [14.378, 12.128, 20.501], [13.04, 14.735, 20.385], [8.809, 1.293, 20.556], [15.881, 14.686, 20.446], [11.641, 1.331, 20.423], [14.478, 1.284, 20.496], [15.871, 2.284, 22.878], [10.229, 2.307, 22.845], [8.838, 4.987, 22.891], [13.043, 2.347, 22.788], [11.677, 4.989, 22.763], [10.214, 7.613, 22.847], [17.276, 10.287, 22.883], [14.453, 4.997, 22.845], [13.027, 7.701, 22.737], [11.617, 10.309, 22.79], [10.158, 12.975, 22.855], [15.862, 7.608, 22.886], [14.425, 10.33, 22.818], [12.979, 12.994, 22.814], [11.626, 15.628, 22.876], [15.827, 13.006, 22.863], [14.451, 15.672, 22.802], [17.269, 15.657, 22.864], [7.371, 0.58, 25.18], [10.204, 0.58, 25.18], [8.787, 3.251, 25.18], [13.036, 0.58, 25.18], [11.62, 3.251, 25.18], [10.204, 5.922, 25.18], [8.787, 8.593, 25.18], [14.453, 3.251, 25.18], [13.036, 5.922, 25.18], [11.62, 8.593, 25.18], [10.204, 11.264, 25.18], [15.869, 5.922, 25.18], [14.453, 8.593, 25.18], [13.036, 11.264, 25.18], [11.62, 13.934, 25.18], [15.869, 11.264, 25.18], [14.453, 13.934, 25.18], [17.286, 13.934, 25.18], [15.869, 4.141, 27.547], [10.204, 4.141, 27.547], [8.787, 6.812, 27.547], [13.036, 4.141, 27.547], [11.62, 6.812, 27.547], [10.204, 9.483, 27.547], [17.286, 12.154, 27.547], [14.453, 6.812, 27.547], [13.036, 9.483, 27.547], [11.62, 12.154, 27.547], [10.204, 14.824, 27.547], [15.869, 9.483, 27.547], [14.453, 12.154, 27.547], [13.036, 14.824, 27.547], [8.787, 1.471, 27.547], [15.869, 14.824, 27.547], [11.62, 1.471, 27.547], [14.453, 1.471, 27.547]]}, "structure_relaxed_by_DFT": {"cell_angstrom": [[8.498, 0.0, 0.0], [2.833, 16.025, 0.0], [0.0, 0.0, 33.047]], "elements": ["Sc", "Sc", "O", "O", "O", "O", "O", "O", "Sc", "Sc", "Sc", "Sc", "O", "O", "O", "O", "O", "O", "Sc", "Sc", "O", "O", "Sc", "Sc", "O", "O", "O", "O", "Sc", "Sc", "Sc", "Sc", "O", "O", "O", "O", "Sc", "Sc", "O", "O", "Sc", "Sc", "O", "O", "O", "O", "O", "O", "Sc", "Sc", "Sc", "Sc", "O", "O", "O", "O", "O", "O", "Sc", "Sc", "O", "O", "Sc", "Sc", "O", "O", "O", "O", "Sc", "Sc", "Sc", "Sc", "O", "O", "O", "O", "Sc", "Sc", "O", "O", "Sc", "Sc", "O", "O", "O", "O", "O", "O", "Sc", "Sc", "Sc", "Sc", "O", "O", "O", "O", "O", "O", "Sc", "Sc", "O", "O", "Sc", "Sc", "O", "O", "O", "O", "Sc", "Sc", "Sc", "Sc", "O", "O", "O", "O", "Sc", "Sc", "O", "O", "Sc", "Sc", "O", "O", "O", "O", "O", "O", "Sc", "Sc", "Sc", "Sc", "O", "O", "O", "O", "O", "O", "Sc", "Sc", "O", "O", "Sc", "Sc", "O", "O", "O", "O", "Sc", "Sc", "Sc", "Sc", "O", "O", "O", "O", "Sc", "Sc", "O", "O", "Au", "Au", "Au", "Au", "Au", "Au", "Au", "Au", "Au", "Au", "Au", "Au", "Au", "Au", "Au", "Au", "Au", "Au", "Au", "Au", "Au", "Au", "Au", "Au", "Au", "Au", "Au", "Au", "Au", "Au", "Au", "Au", "Au", "Au", "Au", "Au", "Au", "Au", "Au", "Au", "Au", "Au", "Au", "Au", "Au", "Au", "Au", "Au", "Au", "Au", "Au", "Au", "Au", "Au", "Au", "Au", "Au", "Au", "Au", "Au", "Au", "Au", "Au", "Au", "Au", "Au", "Au", "Au", "Au", "Au", "Au", "Au"], "positions_angstrom": [[1.056, 5.086, 5.617], [6.721, 13.098, 5.617], [5.356, 1.201, 5.5], [2.523, 9.213, 5.5], [4.778, 6.732, 5.508], [10.444, 14.744, 5.508], [8.932, 7.026, 5.58], [6.099, 15.039, 5.58], [4.031, 2.662, 5.794], [9.697, 10.674, 5.794], [6.845, 6.725, 5.796], [4.013, 14.737, 5.796], [0.856, 0.672, 5.874], [6.522, 8.684, 5.874], [7.66, 4.728, 5.83], [4.827, 12.741, 5.83], [2.112, 3.327, 5.669], [7.778, 11.339, 5.669], [7.277, 0.722, 5.96], [4.444, 8.734, 5.96], [4.845, 3.979, 7.0], [10.511, 11.991, 7.0], [1.596, 7.855, 7.01], [7.261, 15.867, 7.01], [2.138, 5.746, 7.156], [7.804, 13.758, 7.156], [7.808, 2.316, 7.304], [4.976, 10.328, 7.304], [4.238, 5.977, 7.326], [9.903, 13.99, 7.326], [1.361, 2.012, 7.245], [7.027, 10.024, 7.245], [3.474, 1.665, 7.42], [9.14, 9.677, 7.42], [6.303, 6.198, 7.683], [3.47, 14.211, 7.683], [6.873, 4.112, 7.621], [4.04, 12.124, 7.621], [3.655, 7.965, 7.674], [9.321, 15.977, 7.674], [4.021, 3.147, 8.888], [9.687, 11.16, 8.888], [0.818, 0.73, 8.933], [6.483, 8.743, 8.933], [9.319, 7.304, 8.915], [6.487, 15.316, 8.915], [1.894, 3.238, 8.996], [7.559, 11.25, 8.996], [1.614, 5.288, 9.134], [7.28, 13.3, 9.134], [7.296, 1.279, 9.107], [4.464, 9.291, 9.107], [8.089, 4.862, 9.195], [5.256, 12.874, 9.195], [3.776, 5.174, 9.267], [9.442, 13.186, 9.267], [6.062, 3.002, 9.269], [3.229, 11.015, 9.269], [7.292, 6.878, 9.362], [4.459, 14.89, 9.362], [6.336, 0.096, 10.507], [3.503, 8.108, 10.507], [1.61, 1.864, 10.559], [7.275, 9.876, 10.559], [3.761, 2.042, 10.587], [9.427, 10.054, 10.587], [6.078, 5.863, 10.77], [3.245, 13.876, 10.77], [7.081, 16.023, 10.808], [9.914, 8.01, 10.808], [7.076, 4.009, 10.836], [4.243, 12.021, 10.836], [8.086, 2.149, 10.91], [5.254, 10.161, 10.91], [1.897, 5.97, 11.083], [7.562, 13.982, 11.083], [4.046, 6.153, 11.085], [9.712, 14.165, 11.085], [7.829, 7.912, 11.157], [4.996, 15.924, 11.157], [6.877, 1.147, 12.321], [4.046, 9.16, 12.322], [8.089, 4.994, 12.413], [5.261, 13.005, 12.414], [1.894, 2.819, 12.41], [7.562, 10.827, 12.416], [6.07, 3.141, 12.479], [3.242, 11.153, 12.483], [6.882, 6.722, 12.571], [4.048, 14.731, 12.57], [4.04, 2.718, 12.583], [9.709, 10.731, 12.585], [3.761, 4.775, 12.669], [9.43, 12.788, 12.672], [4.844, 0.719, 12.726], [2.013, 8.733, 12.728], [4.846, 7.286, 12.737], [10.511, 15.298, 12.741], [1.616, 4.873, 12.847], [7.287, 12.883, 12.85], [4.869, 16.016, 13.982], [7.706, 8.005, 13.99], [7.285, 3.858, 14.056], [4.462, 11.869, 14.058], [7.824, 1.783, 14.05], [4.997, 9.789, 14.054], [2.168, 6.341, 14.27], [7.842, 14.348, 14.277], [1.413, 2.006, 14.279], [7.088, 10.022, 14.291], [4.248, 6.009, 14.298], [9.919, 14.02, 14.309], [6.331, 5.67, 14.366], [3.501, 13.679, 14.37], [3.498, 2.238, 14.575], [9.177, 10.256, 14.58], [4.039, 0.147, 14.531], [9.709, 8.167, 14.54], [0.825, 4.017, 14.652], [6.498, 12.025, 14.657], [6.858, 7.123, 15.803], [4.027, 15.14, 15.801], [3.658, 4.735, 15.934], [9.348, 12.746, 15.956], [6.451, 3.272, 15.881], [3.655, 11.277, 15.891], [4.741, 7.243, 15.912], [10.407, 15.253, 15.93], [7.276, 1.268, 16.057], [4.448, 9.275, 16.057], [1.641, 5.303, 16.133], [7.322, 13.317, 16.145], [5.22, 0.874, 16.163], [2.399, 8.882, 16.175], [0.928, 1.192, 16.151], [6.587, 9.202, 16.169], [8.918, 7.021, 16.245], [6.084, 15.031, 16.232], [4.402, 2.843, 16.396], [10.091, 10.86, 16.408], [9.207, 4.068, 17.445], [6.381, 12.064, 17.454], [4.508, 5.824, 17.485], [10.178, 13.844, 17.516], [6.579, 5.974, 17.435], [3.769, 14.001, 17.444], [3.172, 1.777, 17.716], [8.855, 9.815, 17.675], [7.089, 4.009, 17.676], [4.279, 12.045, 17.671], [7.05, 16.016, 17.662], [9.869, 8.016, 17.68], [2.607, 6.434, 17.832], [8.237, 14.409, 17.806], [7.604, 1.951, 17.958], [4.775, 9.941, 18.002], [1.156, 2.201, 17.862], [6.855, 10.207, 17.878], [5.034, 3.911, 18.101], [2.265, 11.937, 18.133], [15.949, 3.981, 20.545], [10.238, 3.957, 20.406], [8.76, 6.613, 20.372], [13.105, 3.955, 20.312], [11.596, 6.66, 20.278], [10.167, 9.24, 20.418], [17.024, 11.847, 20.453], [14.443, 6.648, 20.317], [13.013, 9.336, 20.241], [11.358, 12.015, 20.366], [10.203, 14.729, 20.44], [15.849, 9.174, 20.482], [14.25, 12.117, 20.389], [13.021, 14.727, 20.247], [8.789, 1.257, 20.454], [15.868, 14.629, 20.333], [11.616, 1.293, 20.296], [14.444, 1.243, 20.375], [15.852, 2.236, 22.724], [10.217, 2.278, 22.698], [8.847, 4.969, 22.738], [13.031, 2.325, 22.644], [11.681, 4.985, 22.63], [10.215, 7.586, 22.698], [17.275, 10.257, 22.739], [14.454, 4.975, 22.694], [13.026, 7.698, 22.599], [11.62, 10.311, 22.641], [10.08, 12.948, 22.68], [15.851, 7.56, 22.74], [14.428, 10.315, 22.663], [12.902, 12.987, 22.656], [11.622, 15.61, 22.725], [15.765, 12.996, 22.705], [14.441, 15.651, 22.645], [17.248, 15.633, 22.708], [7.364, 0.593, 24.966], [10.196, 0.593, 24.966], [8.78, 3.264, 24.966], [13.029, 0.593, 24.966], [11.613, 3.264, 24.966], [10.196, 5.935, 24.966], [8.78, 8.606, 24.966], [14.446, 3.264, 24.966], [13.029, 5.935, 24.966], [11.613, 8.606, 24.966], [10.196, 11.276, 24.966], [15.862, 5.935, 24.966], [14.446, 8.606, 24.966], [13.029, 11.276, 24.966], [11.613, 13.947, 24.966], [15.862, 11.276, 24.966], [14.446, 13.947, 24.966], [17.278, 13.947, 24.966], [15.862, 4.154, 27.333], [10.196, 4.154, 27.333], [8.78, 6.825, 27.333], [13.029, 4.154, 27.333], [11.613, 6.825, 27.333], [10.196, 9.496, 27.333], [17.278, 12.166, 27.333], [14.446, 6.825, 27.333], [13.029, 9.496, 27.333], [11.613, 12.166, 27.333], [10.196, 14.837, 27.333], [15.862, 9.496, 27.333], [14.446, 12.166, 27.333], [13.029, 14.837, 27.333], [8.78, 1.483, 27.333], [15.862, 14.837, 27.333], [11.613, 1.483, 27.333], [14.446, 1.483, 27.333]]}, "run_times": ["search of a film's placings with PET-MAD (232 atoms): 169 s on 16 vCPUs (AMD EPYC).", "r²SCAN+rVV10 relaxation of a slab (232 atoms): 1,369 s on 60 vCPUs (AMD EPYC).", "r²SCAN+rVV10 relaxation of a slab, 4 runs (72 to 160 atoms): 96 to 435 s each on 16 vCPUs (AMD EPYC, Intel Xeon).", "r²SCAN+rVV10 levels of a slab (232 atoms): 172 s on 60 vCPUs (AMD EPYC)."]}